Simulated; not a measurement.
{"series": "Core levels of compounds of Ta, as free molecules", "what_changes": "the ligands", "about": "These values are gathered from the members' own records, and the series may have further members that aren't given here. A pair of members is compared in the methods that have both. The methods disagree on it if two put it in opposite orders, each by more than any stated margin, and it's otherwise too close to tell if one is within that margin. Signs are counted likewise. A percentage is null where the mean size is within the margin. Agreement between methods doesn't show that they're right.", "quantities": [{"quantity": "Ta 4f7/2 binding energy from the vacuum level, in eV", "methods_and_checks": ["Plane-wave PAW DFT in VASP 6.6.1, as the difference of total energies with and without a core hole, corrected on a surface for the hole's periodic images. Each functional takes the same structure, which r²SCAN+rVV10 in our DFT code relaxed, mostly from a learned potential's proposal. Each element's binding energies are tied to one measured line, so the functionals' agreement on their size shows little, and it's their changes between members that test them. The runs have a frozen core, and on our test molecules r²SCAN's 2p shifts of Al, Si, P and S were on average 6 to 7% larger than all-electron PySCF's, by up to 0.6 eV, and some metals' were off by as large a share or more. A small shift whose initial- and final-state parts nearly cancel can be off by a larger one. A member with unlike atoms of an element gives the sort that its note names. Unless the quantity names an element, that atom can be of another element from one member to the next, as the one that binds comes first. Outside metals each face has its own zero, its vacuum level, so a change of binding energy between faces includes that of their potentials, and spectra wouldn't show it as it stands. Members can differ in their site and coverage, and their own records have the known errors."], "members": [{"member": "TaF5", "note": "4f7/2 of Ta bonded to 5 F; its sort is unchecked against measurements", "r²SCAN": 35.98, "HSE06": 36.14, "RPBE": 35.33, "PBEsol": 35.33}, {"member": "TaCl5", "note": "4f7/2 of Ta bonded to 5 Cl; its sort is unchecked against measurements", "r²SCAN": 33.85, "HSE06": 33.85, "RPBE": 33.3, "PBEsol": 33.25}, {"member": "TaBr5", "note": "4f7/2 of Ta bonded to 5 Br; its sort is unchecked against measurements", "r²SCAN": 33.16, "HSE06": 33.14, "RPBE": 32.58, "PBEsol": 32.6}, {"member": "TaI5", "note": "4f7/2 of Ta bonded to 5 I; its sort is unchecked against measurements", "r²SCAN": 32.25, "HSE06": 32.25, "RPBE": 31.73, "PBEsol": 31.78}, {"member": "Ta(OMe)5", "note": "4f7/2 of Ta bonded to 5 O; its sort is unchecked against measurements", "r²SCAN": 31.39, "HSE06": 31.46, "RPBE": 30.92, "PBEsol": 30.85}, {"member": "Ta(OEt)5", "note": "4f7/2 of Ta bonded to 5 O; its sort is unchecked against measurements", "r²SCAN": 31.16, "HSE06": 31.23, "RPBE": 30.68, "PBEsol": 30.62}, {"member": "Ta(NtBu)(NMe2)3", "note": "4f7/2 of Ta bonded to 4 N; its sort is unchecked against measurements", "r²SCAN": 29.01, "HSE06": 28.9, "RPBE": 28.66, "PBEsol": 28.61}, {"member": "Ta(NMe2)5", "note": "4f7/2 of Ta bonded to 5 N; its sort is unchecked against measurements", "r²SCAN": 29.38, "HSE06": 29.34, "RPBE": 29.01, "PBEsol": 28.9}, {"member": "Ta(NtBu)(NEtMe)3", "note": "4f7/2 of Ta bonded to 4 N; its sort is unchecked against measurements", "r²SCAN": 28.94, "HSE06": 28.83, "RPBE": 28.59, "PBEsol": 28.55}, {"member": "Ta(NtBu)(NEt2)3", "note": "4f7/2 of Ta bonded to 4 N; its sort is unchecked against measurements", "r²SCAN": 28.84, "HSE06": 28.72, "RPBE": 28.48, "PBEsol": 28.45}], "agreement": {"margin": 0.1, "all methods": {"on_each_member's_sign": {"agree": 10, "disagree": 0}, "on_each_pair's_order": {"agree": 43, "disagree": 0, "too_close_to_tell": 2}}, "HSE06 against r²SCAN": {"on_each_member's_sign": {"agree": 10, "disagree": 0}, "on_each_pair's_order": {"agree": 43, "disagree": 0, "too_close_to_tell": 2}, "mean_difference": -0.01, "mean_absolute_difference_as_percent_of_the_mean_size": 0.2, "mean_absolute_difference_in_changes_between_members_as_percent_of_their_mean_size": 3.8}, "RPBE against r²SCAN": {"on_each_member's_sign": {"agree": 10, "disagree": 0}, "on_each_pair's_order": {"agree": 43, "disagree": 0, "too_close_to_tell": 2}, "mean_difference": -0.468, "mean_absolute_difference_as_percent_of_the_mean_size": 1.5, "mean_absolute_difference_in_changes_between_members_as_percent_of_their_mean_size": 4.5}, "PBEsol against r²SCAN": {"on_each_member's_sign": {"agree": 10, "disagree": 0}, "on_each_pair's_order": {"agree": 43, "disagree": 0, "too_close_to_tell": 2}, "mean_difference": -0.502, "mean_absolute_difference_as_percent_of_the_mean_size": 1.6, "mean_absolute_difference_in_changes_between_members_as_percent_of_their_mean_size": 3.8}}}, {"quantity": "C 1s binding energy from the vacuum level, in eV", "methods_and_checks": ["Plane-wave PAW DFT in VASP 6.6.1, as the difference of total energies with and without a core hole, corrected on a surface for the hole's periodic images. Each functional takes the same structure, which r²SCAN+rVV10 in our DFT code relaxed, mostly from a learned potential's proposal. Each element's binding energies are tied to one measured line, so the functionals' agreement on their size shows little, and it's their changes between members that test them. The runs have a frozen core, and on our test molecules r²SCAN's 2p shifts of Al, Si, P and S were on average 6 to 7% larger than all-electron PySCF's, by up to 0.6 eV, and some metals' were off by as large a share or more. A small shift whose initial- and final-state parts nearly cancel can be off by a larger one. A member with unlike atoms of an element gives the sort that its note names. Unless the quantity names an element, that atom can be of another element from one member to the next, as the one that binds comes first. Outside metals each face has its own zero, its vacuum level, so a change of binding energy between faces includes that of their potentials, and spectra wouldn't show it as it stands. Members can differ in their site and coverage, and their own records have the known errors."], "members": [{"member": "Ta(OMe)5", "note": "1s of C bonded to 3 H and O; its sort is unchecked against measurements", "r²SCAN": 291.82, "HSE06": 291.86, "RPBE": 291.69, "PBEsol": 291.76}, {"member": "Ta(OEt)5", "note": "1s of C bonded to 3 H and C; its sort is unchecked against measurements", "r²SCAN": 290.34, "HSE06": 290.36, "RPBE": 290.28, "PBEsol": 290.33}, {"member": "Ta(NtBu)(NMe2)3", "note": "1s of C bonded to 3 H and C; its sort is unchecked against measurements", "r²SCAN": 289.76, "HSE06": 289.79, "RPBE": 289.74, "PBEsol": 289.81}, {"member": "Ta(NMe2)5", "note": "1s of C bonded to 3 H and N; its sort is unchecked against measurements", "r²SCAN": 290.64, "HSE06": 290.66, "RPBE": 290.56, "PBEsol": 290.62}, {"member": "Ta(NtBu)(NEtMe)3", "note": "1s of C bonded to 3 H and C; only 3 of the 6 such atoms; its sort is unchecked against measurements", "r²SCAN": 289.69, "HSE06": 289.72, "RPBE": 289.66, "PBEsol": 289.74}, {"member": "Ta(NtBu)(NEt2)3", "note": "1s of C bonded to 3 H and C; only 3 of the 9 such atoms; its sort is unchecked against measurements", "r²SCAN": 289.68, "HSE06": 289.71, "RPBE": 289.65, "PBEsol": 289.73}], "agreement": {"margin": 0.1, "all methods": {"on_each_member's_sign": {"agree": 6, "disagree": 0}, "on_each_pair's_order": {"agree": 12, "disagree": 0, "too_close_to_tell": 3}}, "HSE06 against r²SCAN": {"on_each_member's_sign": {"agree": 6, "disagree": 0}, "on_each_pair's_order": {"agree": 12, "disagree": 0, "too_close_to_tell": 3}, "mean_difference": 0.0283, "mean_absolute_difference_as_percent_of_the_mean_size": 0.0, "mean_absolute_difference_in_changes_between_members_as_percent_of_their_mean_size": 0.9}, "RPBE against r²SCAN": {"on_each_member's_sign": {"agree": 6, "disagree": 0}, "on_each_pair's_order": {"agree": 12, "disagree": 0, "too_close_to_tell": 3}, "mean_difference": -0.0583, "mean_absolute_difference_as_percent_of_the_mean_size": 0.0, "mean_absolute_difference_in_changes_between_members_as_percent_of_their_mean_size": 5.2}, "PBEsol against r²SCAN": {"on_each_member's_sign": {"agree": 6, "disagree": 0}, "on_each_pair's_order": {"agree": 12, "disagree": 0, "too_close_to_tell": 3}, "mean_difference": 0.01, "mean_absolute_difference_as_percent_of_the_mean_size": 0.0, "mean_absolute_difference_in_changes_between_members_as_percent_of_their_mean_size": 5.8}}}, {"quantity": "O 1s binding energy from the vacuum level, in eV", "methods_and_checks": ["Plane-wave PAW DFT in VASP 6.6.1, as the difference of total energies with and without a core hole, corrected on a surface for the hole's periodic images. Each functional takes the same structure, which r²SCAN+rVV10 in our DFT code relaxed, mostly from a learned potential's proposal. Each element's binding energies are tied to one measured line, so the functionals' agreement on their size shows little, and it's their changes between members that test them. The runs have a frozen core, and on our test molecules r²SCAN's 2p shifts of Al, Si, P and S were on average 6 to 7% larger than all-electron PySCF's, by up to 0.6 eV, and some metals' were off by as large a share or more. A small shift whose initial- and final-state parts nearly cancel can be off by a larger one. A member with unlike atoms of an element gives the sort that its note names. Unless the quantity names an element, that atom can be of another element from one member to the next, as the one that binds comes first. Outside metals each face has its own zero, its vacuum level, so a change of binding energy between faces includes that of their potentials, and spectra wouldn't show it as it stands. Members can differ in their site and coverage, and their own records have the known errors."], "members": [{"member": "Ta(OMe)5", "note": "1s of O bonded to C and Ta; its sort is unchecked against measurements", "r²SCAN": 536.99, "HSE06": 537.0, "RPBE": 536.87, "PBEsol": 537.1}, {"member": "Ta(OEt)5", "note": "1s of O bonded to C and Ta; its sort is unchecked against measurements", "r²SCAN": 536.68, "HSE06": 536.69, "RPBE": 536.55, "PBEsol": 536.79}], "agreement": {"margin": 0.1, "all methods": {"on_each_member's_sign": {"agree": 2, "disagree": 0}, "on_each_pair's_order": {"agree": 1, "disagree": 0}}, "HSE06 against r²SCAN": {"on_each_member's_sign": {"agree": 2, "disagree": 0}, "on_each_pair's_order": {"agree": 1, "disagree": 0}, "mean_difference": 0.01, "mean_absolute_difference_as_percent_of_the_mean_size": 0.0, "mean_absolute_difference_in_changes_between_members_as_percent_of_their_mean_size": 0.0}, "RPBE against r²SCAN": {"on_each_member's_sign": {"agree": 2, "disagree": 0}, "on_each_pair's_order": {"agree": 1, "disagree": 0}, "mean_difference": -0.125, "mean_absolute_difference_as_percent_of_the_mean_size": 0.0, "mean_absolute_difference_in_changes_between_members_as_percent_of_their_mean_size": 3.2}, "PBEsol against r²SCAN": {"on_each_member's_sign": {"agree": 2, "disagree": 0}, "on_each_pair's_order": {"agree": 1, "disagree": 0}, "mean_difference": 0.11, "mean_absolute_difference_as_percent_of_the_mean_size": 0.0, "mean_absolute_difference_in_changes_between_members_as_percent_of_their_mean_size": 0.0}}}, {"quantity": "N 1s binding energy from the vacuum level, in eV", "methods_and_checks": ["Plane-wave PAW DFT in VASP 6.6.1, as the difference of total energies with and without a core hole, corrected on a surface for the hole's periodic images. Each functional takes the same structure, which r²SCAN+rVV10 in our DFT code relaxed, mostly from a learned potential's proposal. Each element's binding energies are tied to one measured line, so the functionals' agreement on their size shows little, and it's their changes between members that test them. The runs have a frozen core, and on our test molecules r²SCAN's 2p shifts of Al, Si, P and S were on average 6 to 7% larger than all-electron PySCF's, by up to 0.6 eV, and some metals' were off by as large a share or more. A small shift whose initial- and final-state parts nearly cancel can be off by a larger one. A member with unlike atoms of an element gives the sort that its note names. Unless the quantity names an element, that atom can be of another element from one member to the next, as the one that binds comes first. Outside metals each face has its own zero, its vacuum level, so a change of binding energy between faces includes that of their potentials, and spectra wouldn't show it as it stands. Members can differ in their site and coverage, and their own records have the known errors."], "members": [{"member": "Ta(NtBu)(NMe2)3", "note": "1s of N bonded to C and Ta; its sort is unchecked against measurements", "r²SCAN": 401.7, "HSE06": 401.76, "RPBE": 401.62, "PBEsol": 401.91}, {"member": "Ta(NMe2)5", "note": "1s of N bonded to 2 C and Ta; the mean of 4 at 402.74 and 1 at 403.32 in r²SCAN; its sort is unchecked against measurements", "r²SCAN": 402.86, "HSE06": 402.91, "RPBE": 402.8, "PBEsol": 403.03}, {"member": "Ta(NtBu)(NEtMe)3", "note": "1s of N bonded to C and Ta; its sort is unchecked against measurements", "r²SCAN": 401.55, "HSE06": 401.61, "RPBE": 401.47, "PBEsol": 401.77}, {"member": "Ta(NtBu)(NEt2)3", "note": "1s of N bonded to C and Ta; its sort is unchecked against measurements", "r²SCAN": 401.56, "HSE06": 401.61, "RPBE": 401.47, "PBEsol": 401.79}], "agreement": {"margin": 0.1, "all methods": {"on_each_member's_sign": {"agree": 4, "disagree": 0}, "on_each_pair's_order": {"agree": 5, "disagree": 0, "too_close_to_tell": 1}}, "HSE06 against r²SCAN": {"on_each_member's_sign": {"agree": 4, "disagree": 0}, "on_each_pair's_order": {"agree": 5, "disagree": 0, "too_close_to_tell": 1}, "mean_difference": 0.055, "mean_absolute_difference_as_percent_of_the_mean_size": 0.0, "mean_absolute_difference_in_changes_between_members_as_percent_of_their_mean_size": 1.0}, "RPBE against r²SCAN": {"on_each_member's_sign": {"agree": 4, "disagree": 0}, "on_each_pair's_order": {"agree": 5, "disagree": 0, "too_close_to_tell": 1}, "mean_difference": -0.0775, "mean_absolute_difference_as_percent_of_the_mean_size": 0.0, "mean_absolute_difference_in_changes_between_members_as_percent_of_their_mean_size": 2.2}, "PBEsol against r²SCAN": {"on_each_member's_sign": {"agree": 4, "disagree": 0}, "on_each_pair's_order": {"agree": 5, "disagree": 0, "too_close_to_tell": 1}, "mean_difference": 0.207, "mean_absolute_difference_as_percent_of_the_mean_size": 0.1, "mean_absolute_difference_in_changes_between_members_as_percent_of_their_mean_size": 4.7}}}]}